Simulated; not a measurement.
{"formula": "La3BiO7", "space_group": "Cmcm", "property": "electric field gradients and quadrupole couplings", "method": {"name": "r²SCAN", "program": "dft", "known_error": "In our tests on 74 crystals, 83 quadrupole couplings of various elements lay typically 10% from the measured ones, and within 25% four times in five, though small ones can be far off."}, "notes": ["The gradients are for atoms at rest. Vzz is the tensor's principal value of largest size. A coupling is the size of eQVzz/h, for the isotope's tabulated quadrupole moment Q (Stone, IAEA, INDC(NDS)-0833, 2021, and for Bi arXiv:2503.19488). A site's number counts its element's sites in the structure's order. The gradients are calculated with harder PAW data than usual, which can change the gradients at elements other than Bi by about a tenth.", "Spin–orbit coupling is left out, which can move the gradients at and beside Bi. In our tests it moved some heavy elements' by next to nothing, and Bi's in Bi₂Se₃ by over half.", "The remaining notes are on the crystal's structure and ground state.", "The gap in r²SCAN is typically 20 to 30% too narrow, by our tests."], "caution": "Some of these results are doubtful; see the notes after them.", "values": {"sites": {"La1": {"Vzz_1e21_V_per_m2": -16.9, "asymmetry": 0.57, "isotope": "139La", "quadrupole_coupling_size_MHz": 84.0, "highest_NQR_line_MHz": 17.4}, "La2": {"Vzz_1e21_V_per_m2": -12.9, "asymmetry": 0.89, "isotope": "139La", "quadrupole_coupling_size_MHz": 64.1, "highest_NQR_line_MHz": 12.6}, "Bi": {"Vzz_1e21_V_per_m2": 28.0, "asymmetry": 0.38, "Vzz_axis": "at 79° to its shortest bond (to O)", "isotope": "209Bi", "quadrupole_coupling_size_MHz": 286, "highest_NQR_line_MHz": 47.1}, "O1": {"Vzz_1e21_V_per_m2": 2.31, "asymmetry": 0.93, "isotope": "17O", "quadrupole_coupling_size_MHz": 1.43, "highest_NQR_line_MHz": 0.383}, "O2": {"Vzz_1e21_V_per_m2": -8.04, "asymmetry": 0.97, "isotope": "17O", "quadrupole_coupling_size_MHz": 4.97, "highest_NQR_line_MHz": 1.32}, "O3": {"Vzz_1e21_V_per_m2": -1.08, "asymmetry": 0.72, "isotope": "17O", "quadrupole_coupling_size_MHz": 0.67, "highest_NQR_line_MHz": 0.185}, "O4": {"Vzz_1e21_V_per_m2": 9.91, "asymmetry": 0.11, "isotope": "17O", "quadrupole_coupling_size_MHz": 6.13, "highest_NQR_line_MHz": 1.83}}}, "structure": {"cell": {"a": 7.856, "b": 11.202, "c": 7.997}, "sites": [["La", "4a", 0, 0, 0], ["La", "8g", 0.2358, 0.2641, 0.25], ["Bi", "4b", 0, 0.5, 0], ["O", "4c", 0, 0.1348, 0.25], ["O", "4c", 0, 0.4314, 0.25], ["O", "4c", 0, 0.8719, 0.25], ["O", "16h", 0.198, 0.3763, 0.5275]], "relaxed_in": "r²SCAN", "starting_structure": "a calculated one from the Alexandria database"}, "ground_state": {"method": "r²SCAN", "program": "dft", "energy_above_hull_meV_per_atom": 0, "magnetic_order": "none"}, "notes_on_the_results": {"notes": ["By Löwdin's projections, Bi's p orbital along the axis of Vzz holds 0.56 electrons, and the two across it 0.57 each on average. These counts move charge from anions to cations, so they compare only between sites with like neighbours, and to about 0.03 electron. So small an imbalance says little about the gradient.", "Where the asymmetry is near 1, Vzz's sign and axis say little."]}, "run_times": {"this_property": ["r²SCAN single point with electric field gradients (22 atoms, 128 k-points, 800 eV cutoff): 39 s on 16 vCPUs (Intel Xeon).", "r²SCAN single point (22 atoms, 128 k-points): 21 s on 16 vCPUs (Intel Xeon).", "Together these used 16 vCPU-minutes."]}}